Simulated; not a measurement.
{"formula": "MgNb2O6", "space_group": "Pbcn", "property": "the electronic and static permittivities, Born charges and optical vibrations at Γ", "method": {"name": "the dielectric response, starting from the crystal as relaxed in LDA", "program": "our DFT code", "run_in": "LDA", "as_run": ["Our DFT code calculated the response to a field and the vibrations at Γ by perturbation theory in LDA, for the relaxed crystal. The k-mesh may be coarse for the vibrations. It wasn't refined further, since a small error in their forces would change the static permittivity by under 4%."], "by_quantity": ["birefringence: LDA, of the electrons alone, at long wavelengths; in size", "refractive index: LDA, of the electrons alone, at long wavelengths"], "in_general": "Perturbation theory gives the electronic permittivity and, except in most magnets, the Born charges. Where it can't take the ground state's functional, another stands in. Harmonic vibrations give the ions' part. Against measurements, r²SCAN's electronic permittivity was typically 5% off (HSE06's 2%), at worst 31% high or 66% low, and the top frequency 3%. Across 120 crystals, r²SCAN's static permittivity was typically 4% off below 20, and 21% above. Our DFT code gives the electrons' response and force constants. A repeat uses VASP. Our own scripts take slopes where runs give only forces or Berry phases, impose symmetry and sum rules, find the modes, and apply Gonze and Lee's formulas."}, "notes": ["Our DFT code calculated the response to a field and the vibrations at Γ by perturbation theory in LDA, for the relaxed crystal. The k-mesh may be coarse for the vibrations. It wasn't refined further, since a small error in their forces would change the static permittivity by under 4%."], "values": {"electronic_permittivity": 4.98, "static_permittivity": 20.9, "refractive_index": 2.231, "birefringence": 0.223, "lowest_optical_vibration_at_Γ_in_cm⁻¹": 78, "highest_vibration_at_Γ_without_the_longitudinal_shift_in_cm⁻¹": 906, "highest_vibration_at_Γ_with_the_longitudinal_shift_in_cm⁻¹": 906}, "structure": {"cell": {"a": 14.078, "b": 5.632, "c": 4.973}, "sites": [["Mg", "4c", 0, 0.1644, 0.25], ["Nb", "8d", 0.1597, 0.3165, 0.7504], ["O", "8d", 0.0791, 0.1136, 0.5892], ["O", "8d", 0.0954, 0.3948, 0.076], ["O", "8d", 0.2439, 0.3775, 0.4226]], "relaxed_in": "LDA", "starting_structure": "a measured one from the Crystallography Open Database"}, "notes_on_the_results": {"notes": ["Electronic permittivity ε∞, with the ions held: 4.53 along a, 4.88 along b and 5.52 along c, with a mean of 4.98. Well below the gap and above the vibrations, the mean gives a refractive index of 2.231, and the birefringence is 0.223.", "Born charges in e, as means over directions: Mg +2.74 (principal values +2.27, +2.41 and +3.54), Nb +5.79 (principal values +4.45, +5.87 and +7.05), O1 −2.16 (principal values −3.81, −1.39 and −1.27), O2 −2.47 (principal values −4.11, −2.13 and −1.16), O3 −2.53 (principal values −4.29, −2.46 and −0.85).", "Static permittivity, with the ions free and the cell held: 13.7 along a, 18.8 along b and 30.1 along c, with a mean of 20.9. Of the 15.9 that the ions add to the mean, 2.04 comes from the vibration at 231 cm⁻¹ (kinetic energy 57% O, 26% Nb and 17% Mg), 1.64 from that at 301 cm⁻¹ (53% O and 45% Mg) and 1.63 from that at 261 cm⁻¹ (59% O and 33% Nb). The lowest vibration that adds 0.1 or more is at 142 cm⁻¹ (88% Nb), and adds 0.62. The polar vibrations' mean frequency, weighted by what each adds and taken over inverse squares, is 249 cm⁻¹.", "Optical vibrations at Γ, without the longitudinal shift, run from 78 to 906 cm⁻¹, and number 105. The lowest one's kinetic energy is 74% Nb and 26% O, and the highest one's 87% O and 13% Nb. With the field that a long polar wave brings, the polar vibrations reach 905 cm⁻¹ at most, so the highest frequency is still the 906 of one that isn't polar."]}, "run_times": {"this_calculation": ["Our DFT code, LDA DFPT Γ-point phonons, permittivity and Born charges with their ground state (36 atoms, 24 k-points, further k-points of its own for the field's response): 1.9 min on 16 vCPUs (Intel Xeon)."]}}